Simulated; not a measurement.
{"step": "NH3* + I* → NH2* + HI*", "face": "TiSi(210)", "about": "Part of a network of reactions for the thermal atomic layer deposition of TiSi on itself. The slab was cut from the crystal at rev-vdW-DF2's lattice (a = 6.520, b = 3.632, c = 4.994 Å), and is 8.2 Å thick, with its lowest 56% of atoms held and Si outermost. In rev-vdW-DF2 it had the lowest surface energy of 38 endings of 9 low-index faces that aren't polar, each in its smallest cell, at chemical potentials midway between those of the film's equilibria with its two neighbouring solids. In rev-vdW-DF2's tests of this slab with Cl, CO and an adatom, a finer k-mesh than the energies' moved an energy of adsorption by up to 0.005 eV (0.3%), a wider cell (where the site was the same) by 0.006 eV (0.4%), and more held layers by 0.03 eV (1.6%), where the percentages are of those energies' mean size.", "method": "Plane-wave PAW DFT in our DFT code. rev-vdW-DF2 made the structures and vibrations, from starts that learned potentials proposed, and r²SCAN+rVV10, optB88-vdW and RPBE are single points on those structures. optB88-vdW is close kin to rev-vdW-DF2, so their agreement shows little, and RPBE has no dispersion, so it binds large fragments too weakly. A star marks what is adsorbed. Each fragment is alone in its cell on a clean face, where a film that grows is crowded and rough. Energies are electronic, with no zero-point energy unless they say so. The slab is Ti32Si32, with its lowest 36 atoms held, in a cell of 0.97 nm² by 25 Å, with a dipole correction. Its k-mesh is 2×2 shifted for structures and 3×3 shifted for energies, which are extrapolated from a Gaussian smearing of 0.2 eV. Each energy had a search for lower electronic states. rev-vdW-DF2's also tested for a magnet, and the other methods have spin only where it found one. Wavenumbers are with the slab held still, so by the reduced mass the stretch of a bond to one of its atoms is too low, by up to about half where that atom is much the lighter. Reactants and products are each at their lowest found, and apart, from runs that aren't among those timed here. Atoms count as bonded within 1.22 times the sum of their covalent radii plus 0.1 Å, and hollows of different stacking aren't told apart.", "search": "The learned potential PET-MAD began 18 scans and 40 guesses with the bonds half made, and refined the lowest, which it also tried at 24 other places. Another learned potential climbed from 32 copies of the lowest tops. DFT tried 3 of the lowest paths, and a lower one may exist. Moves between sites and conformers are taken to be faster than the step. One calculator jumped between all these structures, which is the likely cause of any warning on its trajectory's energy.", "known_errors": ["Against 15 barriers of small molecules on Ru, Rh, Ir and NiAl, derived from measurements (three are those of functionals that match molecular beams, one of them RPBE), the mean absolute error was 0.41 eV (46% of the mean size) in rev-vdW-DF2, 0.50 (55%) in r²SCAN+rVV10, 0.35 (39%) in optB88-vdW and 0.16 (18%) in RPBE. On average rev-vdW-DF2 put the 7 from the gas 0.56 eV (77%) too low, the 5 splittings on the surface 0.29 eV (31%) too low and the 3 recombinations 0.28 eV (22%) too high. In rev-vdW-DF2, 29 differences between them of over 0.2 eV (0.87 on average) were 58% off, and 86% had the right sign. So rev-vdW-DF2 missed our pass mark (0.2 eV and 25%, with differences under 50% off and 85% right in sign). RPBE met it. Trends between faces are barely tested. No measured case had a halogen, a precursor or a large ligand, or was on Mo or a silicide.", "A random 162 steps were searched again on PET-MAD alone, about three times as hard and from another seed. In rev-vdW-DF2 its top was over 0.1 eV lower (about 14% of a typical barrier) in 24, and that much higher in 11. Only 10 of the lower ones were converged saddles that lead to the products, and those were at most 0.5 eV lower.", "As a test of the program alone, VASP made r²SCAN+rVV10 single points on the same structures for 1099 steps of smaller fragments without spin. Its barriers differed from our DFT code's by a mean 0.004 eV (0.6% of their mean size), and by at most 0.03."], "outcome": "The top is a saddle that was converged on DFT's forces, with a negative curvature along its mode. DFT relaxations from its two sides gave the structures before and after it. Those could stop at 0.05 eV/Å, so either may be a shelf and no true minimum.", "top_above_the_reactants_eV": {"rev-vdW-DF2": 1.73, "r²SCAN+rVV10": 1.84, "optB88-vdW": 1.67, "RPBE": 1.65, "range": "0.19 eV, 11% of their mean size (0.17 eV without RPBE)"}, "reaction_energy_eV": {"rev-vdW-DF2": 1.39, "r²SCAN+rVV10": 1.47, "optB88-vdW": 1.39, "RPBE": 1.37, "range": "0.10 eV, 7% of their mean size (0.08 eV without RPBE)", "signs": "agree"}, "rates": {"about": "By transition-state theory, at kT/h over the highest in free energy of the top and the two sides, with no tunnelling, diffusion or count of equivalent paths. Where two fragments meet, a constant is per site, and is to be multiplied by both coverages. The adsorbate's atoms vibrate harmonically on a rigid slab, with imaginary modes and those under 50 cm⁻¹ raised to that, which understates the entropy of what is loosely bound.", "°C": [200, 300, 400], "forward": {"rev-vdW-DF2_zero_point_change_to_the_top_eV": -0.21, "rev-vdW-DF2_prefactor_over_the_top_at_300_°C_per_s": "4.5e+12", "log10_rate_constant_per_s": {"rev-vdW-DF2": [-3.6, -0.7, 1.3], "r²SCAN+rVV10": [-4.8, -1.7, 0.5], "optB88-vdW": [-3.0, -0.2, 1.8], "RPBE": [-2.8, -0.1, 1.9], "range": [2.0, 1.6, 1.4], "range_without_RPBE": [1.8, 1.5, 1.3]}}, "backward": {"rev-vdW-DF2_zero_point_change_to_the_top_eV": -0.07, "rev-vdW-DF2_prefactor_over_the_top_at_300_°C_per_s": "2.6e+13", "log10_rate_constant_per_s": {"rev-vdW-DF2": [10.4, 11.0, 11.4], "r²SCAN+rVV10": [10.0, 10.7, 11.2], "optB88-vdW": [11.0, 11.5, 11.9], "RPBE": [11.0, 11.5, 11.8], "range": [1.0, 0.8, 0.7], "range_without_RPBE": [1.0, 0.8, 0.7]}}}, "in_rev-vdW-DF2": {"apart": {"NH3*": "N to 1 Ti", "I*": "I to 2 Ti", "HI*": "I to 1 Ti", "NH2*": "N to 1 Si and 1 Ti"}, "along_the_path": {"before": {"eV_against_the_top_on_the_structures_mesh": -1.88, "parting_N1–H2_Å": 1.03, "forming_H2–I5_Å": 3.08, "bonded": "N to 1 Ti; I to 1 Ti"}, "top": {"eV_against_the_top_on_the_structures_mesh": 0.0, "parting_N1–H2_Å": 2.99, "forming_H2–I5_Å": 1.65, "bonded": "N to 1 Ti; I to 1 Ti"}, "after": {"eV_against_the_top_on_the_structures_mesh": -0.09, "parting_N1–H2_Å": 4.98, "forming_H2–I5_Å": 1.67, "bonded": "N to 1 Ti; I to 1 Ti"}}, "at_the_top": {"bonds_to_the_slab_Å": {"N1–Ti(s)": [1.94], "I5–Ti(s)": [2.98]}, "own_bonds_Å": {"N1–H3": 1.02, "N1–H4": 1.02, "H2–I5": 1.65}, "bader_charge_e": -0.49, "bader_charges_e": {"N1": -1.19, "H2": -0.03, "H3": 0.35, "H4": 0.35, "I5": 0.03}, "work_function_eV": {"clean": 4.59, "with_it": 4.07}, "d_band_centre_of_the_bonded_atoms_when_clean_eV": 0.99, "largest_move_of_a_slab_atom_Å": 0.34, "wavenumbers_cm-1": "120i 29 56 72 117 145 315 421 485 495 520 1465 2023 3402 3495", "structure_Å": "N1 0.00 0.00 1.86; H2 1.64 -2.37 2.65; H3 0.64 0.53 2.46; H4 -0.77 -0.36 2.43; I5 1.69 -4.02 2.56; Ti(s) 0.08 -0.03 -0.08; Ti(s) 2.35 -4.44 -0.31"}}, "notes_on_the_results": {"doubts": ["The minimum just before the top, with the reactants side by side, lies 0.14 eV below them apart, so the barrier from there is that much higher."]}, "run_times": ["a search for a fragment's poses with the learned potential PET-MAD (68 atoms): 109 s on 16 vCPUs (Intel Xeon).", "a search for a step's saddles with the learned potential PET-MAD (69 atoms): 556 s on 16 vCPUs (AMD EPYC).", "rev-vdW-DF2 search for a saddle and its ends in our DFT code, with the learned potential PET-MAD choosing the steps (69 atoms): 1,012 s on 16 vCPUs (Intel Xeon).", "rev-vdW-DF2 relaxation of a slab in our DFT code (64 atoms): 52 s on 16 vCPUs (Intel Xeon).", "rev-vdW-DF2 single point on a slab in our DFT code, with a search for lower electronic states, 3 runs (64 to 69 atoms): 60 to 227 s each on 16 vCPUs (AMD EPYC, Intel Xeon).", "r²SCAN+rVV10 single point on a slab in our DFT code, with a search for lower electronic states, 2 runs (64 to 69 atoms): 279 to 346 s each on 16 vCPUs (Intel Xeon).", "optB88-vdW single point on a slab in our DFT code, with a search for lower electronic states, 2 runs (64 to 69 atoms): 72 to 103 s each on 16 vCPUs (Intel Xeon).", "RPBE single point on a slab in our DFT code, with a search for lower electronic states, 2 runs (64 to 69 atoms): 24 to 32 s each on 16 vCPUs (AMD EPYC, Intel Xeon).", "searches for saddles and their ends with a learned potential, and not DFT (69 atoms): 27 s on one shared H100.", "rev-vdW-DF2 force constants of an adsorbate by finite differences in our DFT code (69 atoms): 627 s on 16 vCPUs (Intel Xeon)."]}